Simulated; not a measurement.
{"formula": "CdPuCl6", "space_group": "C2/m", "property": "band gap", "method": {"name": "HSE06, without phonons or spin–orbit coupling", "program": "dft", "known_error": "We have no test on such magnets, and in our tests on four magnetic dioxides of actinides HSE06 missed the measured gap by 0.3 eV on average."}, "notes": ["The least direct gap is taken within one spin.", "HSE06's band edges were sought on its k-mesh, at points where the ground state's bands lie at or near their edges, and where its own levels pointed to a narrower gap. So a place that symmetry doesn't fix is usually taken from those bands, and is only rough.", "Spin–orbit coupling, which is left out, splits a partly filled f shell, and may change this gap markedly.", "Coordinates of k are in the reciprocal axes of the conventional cell.", "The remaining notes are on the crystal's structure and ground state.", "A partly filled 5f shell has several states in r²SCAN, and a calculation can end in one that is up to 0.1 eV per atom above the lowest, with another gap and another ranking of the magnetic orders.", "r²SCAN puts the filled 5f levels of plutonium too high and the empty ones too low, so the real gap may be much wider than r²SCAN's, as it was by 1.5 to 2 eV in our tests of three dioxides.", "r²SCAN+rVV10 can choose the wrong magnetic order, or give one to a crystal that really has none."], "caution": "The crystal's structure or ground state is in some doubt; see the notes after the results.", "structure": {"cell": {"a": 6.504, "b": 10.872, "c": 6.504, "beta": 107.42}, "sites": [["Cd", "2a", 0, 0, 0], ["Pu", "2d", 0, 0.5, 0.5], ["Cl", "4i", 0.2521, 0, 0.7441], ["Cl", "8j", 0.2499, 0.3373, 0.7527]], "relaxed_in": "r²SCAN+rVV10", "starting_structure": "a calculated one from the Alexandria database"}, "values": {"band_gap_eV": 2.59, "gap_type": "indirect, but nearly direct", "valence_top_at": "near k = (0.33, 1, −0.33)", "conduction_bottom_at": "near k = (0.46, 0, −0.54)", "least_direct_gap_eV": 2.61, "least_direct_gap_at": "near k = (0.46, 0, −0.54)", "band_gap_with_spin_orbit_eV": null}, "ground_state": {"method": "r²SCAN+rVV10", "program": "dft", "energy_above_hull_meV_per_atom": 47, "band_gap_eV": 1.11, "band_gap_with_spin_orbit_eV": 1.14, "magnetic_order": "ferromagnetic", "kind_of_order_is_decided_in_this_method": false}, "notes_on_the_results": {"notes": ["At their nearest, the two edges' k-points lie 0.21 Å⁻¹ apart.", "Both edges belong to the majority spin.", "HSE06 with spin–orbit coupling isn't set up here for magnets. The change that the coupling makes in r²SCAN+rVV10 would leave a gap of 2.63 eV, but what it does to this partly filled shell there needn't hold in HSE06.", "The remaining notes are on the crystal's structure and ground state.", "The ground state's moments on plutonium are the spins alone, without the orbital moments that spin–orbit coupling brings. The real moments on plutonium, and their order, may be quite different, or they may vanish.", "The magnetic order is undecided, since the lowest states are too close to rank with confidence."]}, "run_times": {"this_property": ["HSE06 single point with band energies, 2 runs (8 atoms, 36 k-points, bands at 4 k-points, spin-polarised): 3.4 to 4.9 min each on 16 vCPUs (Intel Xeon).", "PBEsol+U single point, 2 runs (8 atoms, 18 k-points, spin-polarised): 14 to 15 s each on 4 vCPUs (Intel Xeon).", "PBEsol+U search for the lowest filling of the orbitals (8 atoms, 18 k-points, spin-polarised, light settings): 3.2 min on 4 vCPUs (Intel Xeon).", "Together these used 2.5 vCPU-hours."]}}